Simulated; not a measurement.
{"formula": "BaAl2Si2O8", "space_group": "C2/c", "property": "refractive index and optical absorption", "method": {"name": "r²SCAN by independent particles, moved to HSE06's gap, without excitons, local fields, phonons or spin–orbit coupling", "program": "dft", "known_error": "In our tests on 54 crystals with direct gaps over 1.2 eV, it missed the refractive index measured below the gap by 3% on average, while Abbe numbers were about a quarter too high, and absorption near the edge was often only half the measured."}, "notes": ["The onsets share the error of HSE06's gap. In our tests on 19 crystals other than halides to which it gave over 6 eV, HSE06 missed the measured gap, mostly an edge of absorption, by 0.65 eV on average, and was usually too narrow.", "The remaining notes are on the crystal's structure and ground state.", "The gap in r²SCAN is typically 20 to 30% too narrow, by our tests."], "values": {"refractive_index_at_long_wavelengths": 1.58, "electronic_permittivity": 2.48, "refractive_index_at_589_nm": 1.59, "refractive_index_at_589_nm_by_polarisation": {"at 34° from a": 1.58, "along b": 1.59, "at 23° from c": 1.6}, "birefringence_at_long_wavelengths": 0.014, "birefringence_at_589_nm": 0.014, "abbe_number": 73, "onset_of_direct_absorption_at_1_per_μm_eV": 7.54, "onset_above_band_gap_eV": 0.89, "onset_of_direct_absorption_at_10_per_μm_eV": 8.21, "direct_absorption_at_589_nm_per_μm": 0, "efficiency_of_an_ideal_solar_cell_0.5_μm_thick_by_direct_absorption_percent": 0.0}, "measured": ["Measured: refractive index 1.59 (celsian, at 589 nm, single listed value).", "Measured: refractive index 1.59 (celsian, at 589 nm, single value for birefringent crystal).", "Measured: size of the birefringence 0.01 (celsian, at 589 nm)."], "structure": {"cell": {"a": 13.31, "b": 13.079, "c": 8.657, "beta": 100.89}, "sites": [["Ba", "8f", 0.1856, 0.25, 0.2173], ["Al", "8f", 0.0768, 0.1273, 0.534], ["Al", "8f", 0.1332, 0.4331, 0.8907], ["Si", "8f", 0.0763, 0.3648, 0.5251], ["Si", "8f", 0.1416, 0.0688, 0.9019], ["O", "8f", 0.0467, 0.3712, 0.9891], ["O", "8f", 0.0557, 0.1192, 0.9897], ["O", "8f", 0.1069, 0.25, 0.4762], ["O", "8f", 0.1175, 0.4356, 0.3967], ["O", "8f", 0.1309, 0.054, 0.402], ["O", "8f", 0.1353, 0.3863, 0.7033], ["O", "8f", 0.1395, 0.1137, 0.7275], ["O", "8f", 0.2496, 0.1123, 0.0028]], "relaxed_in": "r²SCAN", "starting_structure": "a calculated one from the Materials Project"}, "ground_state": {"method": "r²SCAN", "program": "dft", "energy_above_hull_meV_per_atom": 0, "magnetic_order": "none"}, "notes_on_the_results": {"notes": ["Every transition is moved up by 1.12 eV, which makes the least direct gap 6.67 eV, as in HSE06. The band gap in HSE06 is 6.65 eV, and without phonons nothing is absorbed between the two.", "The transition across r²SCAN's least direct gap, at Γ, is forbidden or nearly so: its Kane energy 2|p|²/m is under 0.01 eV. The first transition at that point whose mean Kane energy is 1 eV or more lies 1.12 eV higher.", "Direct absorption that is under 1 per μm, but can still matter in a thick piece, begins at the least direct gap of 6.67 eV.", "Some polarisation reaches 1 per μm at 7.35 eV, and at 7.82 eV all of them do, a spread of 0.47 eV. The first polarisation lies along b and the last at 3° from c, 90° apart.", "Up to 14 eV, the mean ε₂, smoothed, has peaks of 2.6 at 10.3 eV and 2.4 at 13.4 eV."]}, "run_times": {"this_property": ["HSE06 single point with band energies (52 atoms, 8 k-points, bands at 4 k-points): 44 s on 32 vCPUs (AMD EPYC).", "r²SCAN single point with independent-particle optics, 2 runs (52 atoms, 30 k-points): 39 s (1 k-point for the optics, 127 empty bands) and 19 min (188 empty bands) on 16 vCPUs (AMD EPYC).", "Together these used 5.5 vCPU-hours."]}}